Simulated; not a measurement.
{"formula": "CsInUBr6", "space_group": "P-31c", "property": "effective masses", "method": {"name": "r²SCAN+U without spin–orbit coupling or phonons, as the bare bands' conductivity masses, averaged over each edge's carriers at 300 K", "program": "The DFT code and BoltzTraP2 26.3.1"}, "notes": ["A carrier's mass is the harmonic mean over directions.", "The distance to the next band is the least at one k-point, among the states within 0.1 eV of the edge.", "A density-of-states mass is that of one band with both spins which would hold as many carriers.", "The moments are held in their order, which a real crystal may have lost at 300 K. Another order, even of nearly the same energy, can halve or double a heavy mass.", "Values are capped at 50 mₑ. A heavier mass is only rough, and the interpolation's noise can make it far too light.", "These masses can depend strongly on the U, and with the same U two codes differed by a quarter in one of our tests. Real carriers in such a crystal may hop as small polarons, which are left out.", "In reality an actinide's 5f bands are much changed by spin–orbit coupling and by correlation, which are left out, so the figures for any edge that is made of them are only a rough guide.", "Coordinates of k are in the reciprocal axes of the conventional cell.", "The remaining notes are on the crystal's structure and ground state.", "The ground state's moments on uranium are the spins alone, without the orbital moments that spin–orbit coupling brings. The real moments on uranium, and their order, may be quite different, or they may vanish.", "In our tests on UO₂, CeO₂ and CeF₃, the gap in r²SCAN+U was about 1 to 3 eV too narrow (against the measured gaps in Chen and Kaltsoyannis, J. Phys. Chem. C 126, 11426, 2022; Lukens et al., Chemical Science, 2023; and Itoh et al., Journal of Luminescence, 2009).", "With spin–orbit coupling a gap in r²SCAN+U is usually too narrow, so it needn't be nearer the real one than the gap without.", "r²SCAN+U can choose the wrong magnetic order, or give one to a crystal that really has none."], "caution": "Some of these results are doubtful; see the notes after them.", "structure": {"cell": {"a": 8.125, "c": 14.422}, "sites": [["Cs", "2b", 0, 0, 0], ["In", "2c", "1/3", "2/3", 0.25], ["U", "2d", "2/3", "1/3", 0.25], ["Br", "12i", 0.0434, 0.397, 0.6373]], "relaxed_in": "r²SCAN+U (U = 1 eV on uranium)", "starting_structure": "a calculated one from the Alexandria database"}, "values": {"electron_mass_mₑ": "over 50", "electron_masses_by_direction_mₑ": {"in the ab plane": "over 50", "along c": "over 50"}, "electron_density_of_states_mass_mₑ": 14, "effective_density_of_conduction_states_at_300_K_per_cm3": 1.4e+21, "conduction_bottom_at": "near k = (0.33, 0.33, 0.13)", "distance_to_the_next_conduction_band_of_its_spin_eV": 0.0, "distance_to_the_conduction_bottom_of_the_other_spin_eV": 0.99, "hole_mass_mₑ": 4.7, "hole_masses_by_direction_mₑ": {"in the ab plane": 3.2, "along c": "over 50"}, "hole_density_of_states_mass_mₑ": 3.2, "effective_density_of_valence_states_at_300_K_per_cm3": 1.4e+20, "valence_top_at": "Γ", "distance_to_the_next_valence_band_of_its_spin_eV": 0.0, "distance_to_the_valence_top_of_the_other_spin_eV": 0.2}, "ground_state": {"method": "r²SCAN+U", "program": "dft", "energy_above_hull_meV_per_atom": 67, "magnetic_order": "ferromagnetic", "kind_of_order_is_decided_in_this_method": false}, "notes_on_the_results": {"notes": ["Electrons, whose edge lies at a point near k = (0.33, 0.33, 0.13): 100 mₑ in the ab plane and 130 along c, with a harmonic mean of 110. Their density-of-states mass, that of one band with both spins which would hold as many carriers as all their valleys do, is 14.5 mₑ. At the edge's own wavevector, the next band of its spin lies 0.03 eV higher. Among the states within 0.1 eV of the edge, that vertical distance falls to zero. The other spin's edge lies about 0.99 eV higher.", "Holes, whose edge lies at Γ: 3.22 mₑ in the ab plane and 50 along c, with a harmonic mean of 4.68. Their density-of-states mass, that of one band with both spins which would hold as many carriers as all their valleys do, is 3.18 mₑ. At the edge's own wavevector, the next band of its spin lies 0.04 eV lower. Among the states within 0.1 eV of the edge, that vertical distance falls to zero. The other spin's edge lies about 0.20 eV lower.", "The gap of these bands, 1.41 eV, is well under HSE06's, 2.54, so their edges may be other states than the real ones, or have other shapes.", "A check of the slopes at some points suggests that the interpolation makes the electrons about 8% too heavy.", "The remaining notes are on the crystal's structure and ground state.", "The magnetic order is undecided, since the lowest states are too close to rank with confidence. The spins lie 8.1 Å or more apart and hardly couple, so they would be paramagnetic at all but the lowest temperatures."], "on_the_method": {"known_error": "We have no test on magnets or on bands as narrow as its electrons' and holes', whose masses depend strongly on the functional and the U, and whose real carriers often hop as small polarons."}}, "run_times": {"this_property": ["r²SCAN+U single point with band energies, 5 runs (18 atoms, 75 k-points, spin-polarised): from 69 s (bands at 1 k-point) to 5.3 min (bands at 320 k-points) on 16 vCPUs (Intel Xeon), summing to 14 min.", "BoltzTraP2, band interpolation and Boltzmann transport (18 atoms, 12 bands, 69 irreducible k-points): 3 s on 4 vCPUs (Intel Xeon).", "Together these used 3.6 vCPU-hours."]}}